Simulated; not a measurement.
{"title": "Selective deposition: binding and first reactions of BuSH [butanethiol] on TiN(111), with a full layer of NH in the places of the next N", "series": [{"series": "Selective deposition: BuSH [butanethiol] on each surface", "what_changes": "the surface"}, {"series": "Selective deposition: each inhibitor on TiN(111), with a full layer of NH in the places of the next N", "what_changes": "the inhibitor"}], "method": {"slab": "The slab was cut from the bulk crystal, with 7 atomic layers, of which 4 are Ti. The lowest 3 are held at the bulk's places. A held layer of O covers its back. For this record DFT relaxed all but the 48 held atoms of the slab's 120 (Ti₄₈N₄₈H₁₂O₁₂), in a periodic cell of 10.35 by 10.35 Å at 120° (0.93 nm²) that is 32.5 Å high.", "dft": "Plane-wave PAW DFT, with a cutoff of 540 eV (around which the plane waves fade out), a 3×3 mesh of k-points shifted from Γ by 0.5 and 0.5 of a step, Gaussian smearing of 0.2 eV and a dipole correction. Each gas is one molecule in a box, at the same cutoff. Structures were converged on r²SCAN+rVV10's own forces, to 0.03 eV/Å unless a doubt says otherwise, by our optimiser, in which a learned potential only chooses the next point. Each energy is then a single point with a search for lower electronic states, magnetic ones included. The values in optB88-vdW, rev-vdW-DF2 and RPBE are such single points on r²SCAN+rVV10's structures, and not those methods' own minima or saddles. RPBE has no dispersion term, so can put a state that dispersion binds, as it does a large adsorbed molecule, far too high. The values on a finer k-mesh are single points on the same structures.", "search_for_poses": "Poses of the whole molecule were proposed by the learned potential PET-MAD-S 1.6.0 and another learned potential, from 240 starts and by brief heating. DFT relaxed 6 of the lowest. The bound state is the lowest that stayed whole, of those and of the reactions' own starts, and a lower one may exist.", "search_for_reactions": "None of the sorts of reaction that we search suits this molecule and face, so only its binding was calculated. That doesn't show that it can't react.", "states": "All of these are r²SCAN+rVV10's, unless a key names another method. An atom's number is its place in the cell, and a bonded neighbour is any atom within about 1.3 times the sum of the covalent radii, which at a saddle can be a mere contact. An imaginary wavenumber is from DFT's curvature along a direction that the optimiser's model gave, so its size is a lower limit. Where a molecule has no bound empty level, its LUMO is a state of its box. The dipole is the whole cell's, and is positive where its positive end is on top. Positions are those of the molecule and the atoms that hold it, with the vacuum along +z."}, "known_errors": ["This method's transition states missed our check against measurements: r²SCAN+rVV10 put 18 of 19, mostly of small molecules on silicon and metals, lower against the gas than experiments do, and was off by 0.38 eV on average (76% of their mean size, or 3.7 decades in a rate at 250 °C), and rev-vdW-DF2 by 0.30 eV (59%). A second check judged r²SCAN+rVV10's mean errors by pass marks that we fixed beforehand. Its measurements are mostly of small molecules, and its desorptions mostly of weakly bound ones, near 200 K. The 55 free-energy barriers to desorption from metals were 22% off, mostly too high, which passes, but is no better than guessing one value for all (rev-vdW-DF2 was 30% off, mostly too low, and misses). Without Au and Ag r²SCAN+rVV10's error is 32%, which would miss. The 31 on bare oxides and graphite were 18% off, which passes (rev-vdW-DF2 was 29% off, and misses). The 20 prefactors of desorption were 1.5 decades off, mostly too high, which only just passes, but is no better than guessing one value for all. The 16 free-energy barriers to a first reaction on metals were 26% off, mostly too low, which misses (rev-vdW-DF2 was 26% off, mostly too low, and misses). The 14 free-energy barriers to a layer's decomposition on metals were 51% off, mostly too high, which misses, and is no better than guessing one value for all (rev-vdW-DF2 was 50% off, and misses). The worst was four times too high, in a perfect layer that left its fragments no free site, and 3 more layers gave no value. The 10 chances that a precursor reacts at a collision were 4.2 decades off, too high in 8, which misses, and is no better than guessing one value for all (rev-vdW-DF2 was 4.0 decades off, too high in 8, and misses). About half of those references are our estimates from the dose that saturates a face, whereas the calculation is for its best site. The 12 chances that H₂ or CH₄ reacts at a collision with a metal were 1.6 decades off, too high in 12, which passes (rev-vdW-DF2 was 1.0 decades off, too high in 10, and passes). The 43 full layers' densities were 27% off, which misses. On metals the outcome was right for 42 of 43 molecules that react on heating, and 18 of 27 that leave whole, which misses. Another 5 of its slowest cases hadn't ended. No rate was checked for a precursor of Mo, Ru or Hf, on a native oxide, or for any precursor on a layer.", "In r²SCAN+rVV10, 39 bound states moved by 0.02 eV on average (1% of the binding), and by 0.2 eV at most. The tops of 34 fastest reactions moved by 0.11 eV (11% of the barrier): four were lower by 0.1 to 0.5 eV, and three were higher, the worst by 0.8 and 1.2 eV. Once a slower reaction's top fell by 0.5 eV, which made it the fastest. Both searches share their potentials and their rules for sites, so they can miss the same path.", "Outside the rates, energies are electronic ones, extrapolated to no smearing, with no zero-point, thermal or entropy terms and no spin–orbit coupling. They hold for this slab and coverage, and the slab's size wasn't varied for this case.", "The face is one ideal slab, without steps, defects or impurities other than any that its description names, and it carries one such molecule in each cell.", "These are calculated steps on ideal slabs, and no forecast of whether or where a film grows, even where the methods agree. A rule that we built on such steps called 22 of 50 published cases of selective deposition rightly (44%), where always saying “no selectivity” gets 25."], "doubts": ["The full, ordered layer is an idealised ending."], "binding": {"value": {"quantity": "adsorption energy, which is negative where it binds. With its sign turned it's the barrier to desorption, if none lies in the way of adsorption", "eV": {"r²SCAN+rVV10": -0.6, "optB88-vdW": -0.68, "rev-vdW-DF2": -0.52, "RPBE": 0.34, "r²SCAN+rVV10 on a finer k-mesh": -0.6}, "agreement": "The slab's 3 methods with dispersion agree on the sign, and span 0.16 eV, or 27% of r²SCAN+rVV10's value. RPBE, without dispersion, has the opposite sign to r²SCAN+rVV10."}, "relaxed_poses_above_the_lowest_in_r²SCAN+rVV10_eV": "0.00, 0.01, 0.02, 0.02, 0.03, 0.04. These are the relaxations' own energies, before any search for a lower magnetic state.", "held_by": "1 hydrogen bond between its S and the face's H", "shortest_distances_Å": {"its S to the face's H": 2.7}, "states": {"the surface alone": {"bonded_neighbours_Å": {"H86": "N85 1.01", "H88": "N87 1.01"}, "bader_charges_e": {"H86": 0.35, "H88": 0.35}, "work_function_eV": 2.49, "dipole_e_Å": 1.76}, "the free molecule": {"bonded_neighbours_Å": {"S125": "H135 1.34, C124 1.82", "H135": "S125 1.34"}, "bader_charges_e": {"S125": 0.0, "H135": -0.06}, "homo_lumo_gap_eV": {"r²SCAN+rVV10": 5.37}}, "the bound molecule": {"bonded_neighbours_Å": {"H86": "N85 1.01", "H88": "N87 1.01", "S125": "H135 1.35, C124 1.82", "H135": "S125 1.35"}, "bader_charges_e": {"H86": 0.37, "H88": 0.35, "S125": -0.07, "H135": 0.01, "sum over the atoms from the gas": -0.01}, "work_function_eV": 2.77, "dipole_e_Å": 1.61}}, "vibrations": {"method": "r²SCAN+rVV10, harmonic, with imaginary wavenumbers written as negative", "moving_atoms": "C4H10S", "zero_point_energy_less_the_reactants_eV": 0.03, "wavenumbers_per_cm": [3088, 3079, 3076, 3045, 3021, 3016, 3007, 2998, 2982, 2612, 1501, 1493, 1485, 1474, 1454, 1396, 1374, 1331, 1323, 1311, 1250, 1233, 1135, 1111, 1062, 1023, 962, 903, 859, 760, 734, 707, 399, 394, 335, 274, 165, 157, 150, 109, 78, 70, 41, 30, 20]}, "positions_Å": "N85 -2.59 7.46 15.35; H86 -2.66 7.35 16.36; N87 -2.59 10.46 15.36; H88 -2.58 10.63 16.36; C121 1.61 10.99 18.88; C122 0.86 9.67 18.87; C123 -0.65 9.85 18.72; C124 -1.39 8.52 18.73; S125 -3.21 8.67 18.64; H126 1.46 11.53 17.94; H127 1.27 11.63 19.69; H128 2.69 10.84 19.00; H129 1.06 9.12 19.80; H130 1.24 9.03 18.06; H131 -1.03 10.49 19.52; H132 -0.86 10.37 17.77; H133 -1.21 7.99 19.67; H134 -1.05 7.87 17.92; H135 -3.26 9.05 17.35"}, "rates": {"about": "Rates are by transition-state theory, from each named method's energies on r²SCAN+rVV10's structures, with a value for each temperature. The spread is the range of the methods' logarithms. rev-vdW-DF2 and optB88-vdW are close kin, so their agreement shows little. Gases are ideal, with their translation, rigid rotation, symmetry number and spin. Calculated vibrations are r²SCAN+rVV10's harmonic ones, of the whole molecule and of the surface's light atoms that it engages. A small imaginary one counts as real, and any under 50 cm⁻¹ is raised to that. Every site is taken to cover 0.2 nm², to match the calculated one, to ignore its neighbours and to trap each molecule that strikes it while it's empty. Desorption follows from that by detailed balance. “At once” marks a constant over kT/h, about 10¹³ s⁻¹, where this theory fails and no spread is given. Tunnelling, other conformers and a weakly bound molecule's free gliding are left out, so the spread isn't the whole error. These are single steps on an ideal face, and not rates of growth.", "celsius": [150, 250, 350, 450], "gas_pressure_Pa": 10, "log10_collisions_with_a_site_per_second": [4.4, 4.4, 4.3, 4.3], "the_whole_molecule": {"vibrations": "calculated", "entropy_of_adsorption_J_per_mol_K_at_250_C_and_1_bar": -172, "desorption": {"log10_prefactor_per_second_at_250_C": 17.2, "arrhenius_activation_energy_eV_at_250_C": {"r²SCAN+rVV10": 0.5, "optB88-vdW": 0.57}, "log10_rate_constant_per_second": {"r²SCAN+rVV10": [11.2, 12.4, 13.1, "at once"], "rev-vdW-DF2": [12.2, "at once", "at once", "at once"], "optB88-vdW": [10.3, 11.6, 12.5, 13.1], "spread": [1.9, null, null, null]}}, "log10_share_of_sites_taken_if_it_did_not_react": {"r²SCAN+rVV10": [-6.8, -8.0, -8.8, -9.3], "rev-vdW-DF2": [-7.8, -8.8, -9.4, -9.9], "optB88-vdW": [-5.9, -7.2, -8.2, -8.8], "spread": [1.9, 1.6, 1.2, 1.1]}}}, "run_times": ["placing of the adsorbate's starts, by geometry alone: 4 s on 4 vCPUs (AMD EPYC).", "relaxations with a learned potential, and not DFT, 2 runs (135 atoms): 2 to 41 s each on one shared H100.", "anneals by molecular dynamics, and relaxations with a learned potential, and not DFT (135 atoms): 31 s on one shared H100.", "search for poses with the learned potential PET-MAD-S 1.6.0 and D3 (135 atoms): 1,657 s on 16 vCPUs (AMD EPYC).", "r²SCAN+rVV10 relaxation, with the learned potential PET-MAD choosing the steps, 8 runs (120 to 135 atoms): 141 to 604 s each on 16 vCPUs (AMD EPYC, Intel Xeon).", "r²SCAN+rVV10 single point, with a search for lower electronic states, 3 runs (120 to 135 atoms): 792 to 991 s each on 16 vCPUs (AMD EPYC).", "r²SCAN+rVV10 relaxation of a molecule in the DFT code, with the learned potential PET-MAD choosing the steps (15 atoms): 25 s on 8 vCPUs (AMD EPYC).", "r²SCAN+rVV10 single point of a molecule in the DFT code, with a search for lower electronic states, 2 runs (15 atoms): 36 to 88 s each on 8 vCPUs (AMD EPYC, Intel Xeon).", "r²SCAN+rVV10 force constants by finite differences in the DFT code, 2 runs (135 atoms): 2,084 to 4,552 s each on 16 vCPUs (AMD EPYC, Intel Xeon).", "r²SCAN+rVV10 force constants by finite differences in the DFT code (15 atoms): 478 s on 8 vCPUs (AMD EPYC).", "rev-vdW-DF2 single point, with a search for lower electronic states, 2 runs (120 to 135 atoms): 893 to 1,034 s each on 16 vCPUs (Intel Xeon).", "optB88-vdW single point, with a search for lower electronic states, 2 runs (120 to 135 atoms): 511 to 1,374 s each on 16 vCPUs (AMD EPYC, Intel Xeon).", "RPBE single point, with a search for lower electronic states, 2 runs (120 to 135 atoms): 417 to 1,054 s each on 16 vCPUs (AMD EPYC, Intel Xeon).", "r²SCAN+rVV10 single point, with a search for lower electronic states, 2 runs (120 to 135 atoms): 603 to 2,625 s each on 60 vCPUs (AMD EPYC, Intel Xeon).", "rev-vdW-DF2 single point of a molecule in the DFT code, with a search for lower electronic states (15 atoms): 18 s on 8 vCPUs (AMD EPYC).", "optB88-vdW single point of a molecule in the DFT code, with a search for lower electronic states (15 atoms): 18 s on 8 vCPUs (AMD EPYC).", "RPBE single point of a molecule in the DFT code, with a search for lower electronic states (15 atoms): 21 s on 8 vCPUs (AMD EPYC)."]}